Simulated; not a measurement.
{"formula": "Sr2Cu(PO4)2", "space_group": "C2/m", "property": "electric field gradients and quadrupole couplings", "method": {"name": "r²SCAN+U (U = 3 eV on Cu)", "program": "dft", "known_error": "In our tests on 74 crystals, none a known magnet or with a U, 83 quadrupole couplings lay typically 10% from the measured ones, but small ones can be far off, and in four salts with nearly degenerate d orbitals Fe's Mössbauer splittings were mostly 1.6 to 3 times too large."}, "notes": ["The gradients are for atoms at rest. Vzz is the tensor's principal value of largest size. A coupling is the size of eQVzz/h, for the isotope's tabulated quadrupole moment Q (Stone, IAEA, INDC(NDS)-0833, 2021). A site's number counts its element's sites in the structure's order.", "The gradients are those of the magnetic state, whose order, uneven filling of the orbitals or slight distortion can give a site a gradient or an asymmetry that the structure's symmetry forbids. Where it makes a site's atoms differ, the largest is given. An NQR line leaves out the hyperfine field of that order, which would split it.", "The remaining notes are on the crystal's structure and ground state.", "In our tests on ten oxides and oxychlorides of divalent Cu, the gap in r²SCAN with a U missed measured ones by 0.4 eV on average, and was from 1.0 too narrow to 0.4 too wide.", "r²SCAN+U can choose the wrong magnetic order, or give one to a crystal that really has none."], "caution": "Some of these results are doubtful; see the notes after them.", "structure": {"cell": {"a": 11.537, "b": 5.084, "c": 6.573, "beta": 106.52}, "sites": [["Sr", "4i", 0.3285, 0, 0.2838], ["Cu", "2a", 0, 0, 0], ["P", "4i", 0.3575, 0, 0.7913], ["O", "4i", 0.2289, 0, 0.6395], ["O", "4i", 0.4511, 0, 0.6698], ["O", "8j", 0.1303, 0.255, 0.0609]], "relaxed_in": "r²SCAN+U (U = 3 eV on Cu)", "starting_structure": "a calculated one from the Open Quantum Materials Database"}, "values": {"sites": {"Sr": {"Vzz_1e21_V_per_m2": -5.02, "asymmetry": 0.43, "isotope": "87Sr", "quadrupole_coupling_size_MHz": 37.0, "highest_NQR_line_MHz": 6.08}, "Cu": {"Vzz_1e21_V_per_m2": -8.74, "asymmetry": 0.13, "Vzz_axis": "along c", "isotope": "63Cu", "quadrupole_coupling_size_MHz": 46.5, "highest_NQR_line_MHz": 23.3}, "P": {"Vzz_1e21_V_per_m2": -2.0, "asymmetry": 0.96}, "O1": {"Vzz_1e21_V_per_m2": 7.33, "asymmetry": 0.08, "isotope": "17O", "quadrupole_coupling_size_MHz": 4.54, "highest_NQR_line_MHz": 1.36}, "O2": {"Vzz_1e21_V_per_m2": 7.6, "asymmetry": 0.09, "isotope": "17O", "quadrupole_coupling_size_MHz": 4.7, "highest_NQR_line_MHz": 1.41}, "O3": {"Vzz_1e21_V_per_m2": 8.7, "asymmetry": 0.54, "isotope": "17O", "quadrupole_coupling_size_MHz": 5.38, "highest_NQR_line_MHz": 1.54}}}, "ground_state": {"method": "r²SCAN+U", "program": "dft", "energy_above_hull_meV_per_atom": 0, "magnetic_order": "antiferromagnetic"}, "notes_on_the_results": {"notes": ["By Löwdin's projections, Cu's d orbitals hold 9.26 electrons, and dxy + dx²−y² − (dxz + dyz)/2 − dz² is −0.65, with z along the axis of Vzz. These counts move charge from anions to cations, so they compare only between sites with like neighbours, and to about 0.03 electron. A positive imbalance makes Vzz more positive, but uneven p orbitals, which aren't counted, often outweigh it.", "Where the asymmetry is near 1, Vzz's sign and axis say little.", "The remaining notes are on the crystal's structure and ground state.", "The crystal's relaxation began in space group P-1 with 13 atoms in the primitive cell, and ended within 0.03 Å of the higher symmetry of space group C2/m.", "The electrons with a U may settle in several states, and this is the lowest that a search found in this cell."]}, "run_times": {"this_property": ["r²SCAN+U single point with electric field gradients (26 atoms, 108 k-points, spin-polarised): 36 s on 16 vCPUs (AMD EPYC).", "r²SCAN+U single point (26 atoms, 108 k-points, spin-polarised): 49 s on 16 vCPUs (AMD EPYC).", "Together these used 23 vCPU-minutes."]}}